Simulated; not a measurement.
{"title": "GaCl(g) → GaCl*, on GaAs(111)A-2×2", "sort": "adsorption of a growth species", "process": "epitaxy on GaAs from the vapour, or its doping, pretreatment or contamination", "equation": "GaCl(g) → GaCl*", "surface": "GaAs(111)A-2×2: one Ga vacancy in each 2×2 unit. It is clean. In the equation, * marks a group on the surface.", "molecules": ["gallium monochloride"], "series": [{"series": "adsorption of a growth species, as the reaction changes (crystal: GaAs; face: (111)A-2×2; cover: none)", "what_changes": "the reaction", "here": "GaCl(g) → GaCl*"}, {"series": "adsorption of a growth species, as the face changes (reaction: GaCl(g) → GaCl*; crystal: GaAs; cover: none)", "what_changes": "the face", "here": "(111)A-2×2"}, {"series": "adsorption of a growth species, as the crystal changes (reaction: GaCl(g) → GaCl*; face: (111)A-2×2; cover: none)", "what_changes": "the crystal", "here": "GaAs"}], "method": {"slab": "The slab has 8 atomic layers, and was built at the bulk's r²SCAN+rVV10 lattice constants. Its lowest two layers are held, as is the underside's ending of H on three dangling bonds in four. The top's reconstruction and cover were chosen, and weren't tested against others. For this record DFT relaxed all but the 33 held atoms of the slab's 102 (Ga₄₅As₄₈H₉), in a periodic cell of 13.83 by 13.83 Å at 60° (1.66 nm²) that is 27.5 Å high.", "dft": "Plane-wave PAW DFT in our DFT code, with a cutoff of 510 eV (around which the plane waves fade out), a 2×2 mesh of k-points shifted from Γ by 0.5 and 0.5 of a step, Gaussian smearing of 0.02 eV and a dipole correction. Each gas is one molecule in a box, at the same cutoff. Structures were converged on r²SCAN+rVV10's own forces, to 0.03 eV/Å unless a doubt says otherwise, by our optimiser, in which a learned potential only chooses the next point. Each energy is then a single point with a search for lower electronic states, magnetic ones included. The values in HSE06-D3(BJ), rev-vdW-DF2, RPBE and ωB97M-V are such single points on r²SCAN+rVV10's structures, and not those methods' own minima or saddles. RPBE has no dispersion term, so can put a state that dispersion binds, as it does a large adsorbed molecule, far too high.", "search": "Where a state's sites or forms were searched, that was done with the potential PET-MAD (PET-MAD-S 1.6, learned from r²SCAN without spin), with D3(BJ) added. DFT relaxed the lowest few, and its lowest is given, passing over any that were seen to have split or swapped atoms. A lower form may exist. The potential also began with the molecule inside the surface's bonds, and from the forms that like molecules took on like faces."}, "known_errors": ["This sort of step hasn't been checked against measurements. Where 17 of our saddles' energies from the gas were set against experiments, mostly for small molecules on silicon and metals, r²SCAN+rVV10 was off by 0.38 eV on average (70% of their mean size), and too low in 16. On the same structures the error was 0.30 eV (55%) in rev-vdW-DF2, 0.28 eV (51%) in RPBE.", "On our structures, mostly of non-metals, VASP's single points repeated 133 of r²SCAN+rVV10's barriers to 0.008 eV on average (1% of their mean size), and 159 reaction energies to 0.012 eV (1%). A finer k-mesh moved such values by under 0.01 eV on average (under 1%), and by 0.17 eV at most.", "Energies are electronic ones, extrapolated to no smearing, with no zero-point, thermal or entropy terms and no spin–orbit coupling. They hold for this slab and coverage, and the slab's size wasn't varied for this case."], "values": [{"quantity": "adsorption energy", "definition": "The energy with the molecule in the lowest place that was found, less that of the surface and the molecule apart, so it's negative where it binds. No path from the gas was calculated. Forms in which its metal takes a lattice atom's site, or its ligand passes to the surface, can lie lower, and were passed over.", "eV": {"r²SCAN+rVV10": -0.76, "HSE06-D3(BJ)": -0.85, "rev-vdW-DF2": -0.37, "RPBE": 0.14}, "agreement": "The slab's 3 methods with dispersion agree on the sign, and span 0.48 eV, or 63% of r²SCAN+rVV10's value. RPBE, without dispersion, has the opposite sign to r²SCAN+rVV10."}], "states": {"about": "All of these are r²SCAN+rVV10's, unless a key names another method. An atom's number is its place in the cell, and a bonded neighbour is any atom within about 1.3 times the sum of the covalent radii, which at a saddle can be a mere contact. A slab's gap and edges are those of the whole thin slab at its k-points, surface states and underside included, so they aren't the material's own. Those points omit Γ, so they can overstate even the slab's gap, and serve only to compare states. Where a molecule has no bound empty level, its LUMO is a state of its box. The dipole is the whole cell's, and is positive where its positive end is on top.", "each": [{"state": "the surface", "formula": "Ga₄₅As₄₈H₉", "forms_relaxed_by_dft": 1, "gap_eV": {"r²SCAN+rVV10": 1.33, "HSE06-D3(BJ)": 1.68}, "band_edges_from_the_vacuum_eV": {"r²SCAN+rVV10": {"highest_filled": -4.57, "lowest_empty": -3.23}, "HSE06-D3(BJ)": {"highest_filled": -4.68, "lowest_empty": -2.99}}, "dipole_e_Å": 0.04}, {"state": "GaCl in the gas", "formula": "GaCl", "bonded_neighbours_Å": {"Ga1": "Cl2 2.20", "Cl2": "Ga1 2.20"}, "bader_charges_e": {"Ga1": 0.65, "Cl2": -0.65}, "homo_lumo_gap_eV": {"r²SCAN+rVV10": 4.64, "HSE06-D3(BJ)": 5.15}}, {"state": "GaCl on the surface", "formula": "Ga₄₆As₄₈H₉Cl", "forms_relaxed_by_dft": 3, "bonded_neighbours_Å": {"Ga103": "Cl104 2.18, As13 2.41, As21 2.46, As11 2.48", "Cl104": "Ga103 2.18"}, "bader_charges_e": {"Ga103": 1.01, "Cl104": -0.63}, "gap_eV": {"r²SCAN+rVV10": 0.97, "HSE06-D3(BJ)": 1.28}, "band_edges_from_the_vacuum_eV": {"r²SCAN+rVV10": {"highest_filled": -4.69, "lowest_empty": -3.72}, "HSE06-D3(BJ)": {"highest_filled": -4.77, "lowest_empty": -3.49}}, "dipole_e_Å": -0.43, "positions_Å": "As11 6.95 0.05 17.31; As13 10.25 2.18 17.36; As21 10.36 -1.93 17.26; Ga103 9.29 0.11 18.14; Cl104 9.24 -0.11 20.31"}]}, "run_times": ["relaxations with the learned potential PET-MAD and D3(BJ), 2 runs (104 atoms): 97 to 138 s each on 8 vCPUs (Intel Xeon).", "r²SCAN+rVV10 relaxation in our DFT code, with the learned potential PET-MAD choosing the steps, 4 runs (102 to 104 atoms): 166 to 509 s each on 16 vCPUs (AMD EPYC, Intel Xeon).", "r²SCAN+rVV10 single point in our DFT code, with a search for lower electronic states, 4 runs (102 to 104 atoms): 342 to 662 s each on 16 vCPUs (AMD EPYC, AMD EPYC 9755, Intel Xeon).", "rev-vdW-DF2 single point in our DFT code, with a search for lower electronic states, 2 runs (102 to 104 atoms): 251 to 342 s each on 16 vCPUs (AMD EPYC, Intel Xeon 6975P-C).", "RPBE single point in our DFT code, with a search for lower electronic states, 2 runs (102 to 104 atoms): 213 to 220 s each on 16 vCPUs (AMD EPYC, Intel Xeon 6975P-C).", "HSE06-D3(BJ) single point in our DFT code, with a search for lower electronic states (102 atoms): 1,539 s on 32 vCPUs (AMD EPYC 9755).", "ωB97M-V single point in our DFT code, with a search for lower electronic states (102 atoms): 7,525 s on 32 vCPUs (AMD EPYC 9755).", "r²SCAN+rVV10 relaxation of a molecule in our DFT code, with the learned potential PET-MAD choosing the steps (2 atoms): 15 s on 8 vCPUs (AMD EPYC).", "r²SCAN+rVV10 single point of a molecule in our DFT code, with a search for lower electronic states (2 atoms): 13 s on 8 vCPUs (AMD EPYC).", "rev-vdW-DF2 single point of a molecule in our DFT code, with a search for lower electronic states (2 atoms): 8 s on 8 vCPUs (AMD EPYC).", "RPBE single point of a molecule in our DFT code, with a search for lower electronic states (2 atoms): 5 s on 8 vCPUs (AMD EPYC).", "HSE06-D3(BJ) single point of a molecule in our DFT code, with a search for lower electronic states (2 atoms): 11 s on 8 vCPUs (AMD EPYC).", "ωB97M-V single point of a molecule in our DFT code, with a search for lower electronic states (2 atoms): 25 s on 8 vCPUs (AMD EPYC).", "r²SCAN+rVV10 relaxation in our DFT code, with the learned potential PET-MAD choosing the steps (104 atoms): 642 s on 32 vCPUs (Intel Xeon).", "r²SCAN+rVV10 single point in our DFT code, with a search for lower electronic states (104 atoms): 617 s on 32 vCPUs (AMD EPYC).", "HSE06-D3(BJ) single point in our DFT code, with a search for lower electronic states (104 atoms): 40 s on one H100."]}